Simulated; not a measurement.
{"formula": "YInSn", "space_group": "P3m1", "property": "band gap", "method": {"name": "HSE06, without phonons or spin–orbit coupling, but for the values that name the coupling", "program": "dft", "known_error": "In our tests HSE06 closed several narrow gaps, of up to 0.3 eV, and an optical one of 0.75 eV. A zero can also be false where the real crystal has a lower symmetry."}, "structure": {"cell": {"a": 4.559, "c": 4.571}, "sites": [["Y", "1a", 0, 0, 0], ["In", "1b", "1/3", "2/3", 0.3665], ["Sn", "1c", "2/3", "1/3", 0.614]], "relaxed_in": "r²SCAN", "starting_structure": "a guess, made by putting other elements into a known structure and scaling its cell"}, "values": {"band_gap_eV": 0.0, "band_gap_with_spin_orbit_eV": 0.0}, "ground_state": {"method": "r²SCAN", "program": "dft", "energy_above_hull_meV_per_atom": 138, "band_gap_eV": 0.0, "band_gap_with_spin_orbit_eV": 0.0, "magnetic_order": "none"}, "notes_on_the_results": {"notes": ["The valence and conduction bands overlap, by at least 0.44 eV.", "When HSE06 is made self-consistent with spin–orbit coupling, any gap is still under 0.05 eV."]}, "run_times": {"this_property": ["HSE06 single point with band energies (3 atoms, 180 k-points, bands at 11 k-points): 23 s on 16 vCPUs (Intel Xeon).", "HSE06+SOC single point with band energies (3 atoms, 180 k-points, bands at 4 k-points): 42 s on 16 vCPUs (AMD EPYC).", "Together these used 17 vCPU-minutes."]}}